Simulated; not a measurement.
{"formula": "LiP", "space_group": "P2_1/c", "property": "lattice thermal conductivity", "of": {"temperature_K": 600}, "method": {"name": "the phonons' Boltzmann equation with three-phonon, four-phonon and isotope scattering, and wave-like tunnelling between branches, on forces from r²SCAN", "program": "The DFT code, phono3py 4.13 and FourPhonon 1.3, with our own scripts for the force constants", "known_error": "In our tests near 300 K, some in PBEsol, crystals that were too anharmonic for this method or had imaginary modes came out at 0.3 to 4 times the measured value."}, "notes": ["An element's sites are numbered in the order in which the structure lists them.", "Wavevectors q are in the reciprocal axes of the conventional cell.", "The remaining notes are on the crystal's structure and ground state.", "The gap in r²SCAN is typically 20 to 30% too narrow, by our tests."], "caution": "Some of these results are doubtful; see the notes after them.", "values": {"conductivity_W_per_m_K": null}, "structure": {"cell": {"a": 5.602, "b": 4.948, "c": 10.236, "beta": 117.98}, "sites": [["Li", "4e", 0.2159, 0.1132, 0.329], ["Li", "4e", 0.2266, 0.6587, 0.5308], ["P", "4e", 0.3059, 0.157, 0.6127], ["P", "4e", 0.3167, 0.6057, 0.2923]], "relaxed_in": "r²SCAN", "starting_structure": "a measured one from the Crystallography Open Database"}, "ground_state": {"method": "r²SCAN", "program": "dft", "energy_above_hull_meV_per_atom": 0, "magnetic_order": "none"}, "notes_on_the_results": {"notes": ["The conductivity isn't settled, since at 600 K the calculated widths of its phonons are on average 12.3% of their frequencies, and we trust this perturbation theory only up to 8%. Without four-phonon scattering, whose calculated rates are unsure once they are so high, the mean width would be 6.8%. The fitted force constants give no imaginary phonon.", "The solution itself came to 1.23 W/(m K), as a mean over directions. That and the figures below may be far off, and count as no values. In our tests, crystals that were too anharmonic mostly came out at 0.4 to 0.9 times their measured conductivities, but CuI at 4 times. The force constants were fitted to the forces in 86 randomly displaced supercells, with Born charges found by perturbation theory with r²SCAN.", "By direction, the solution came to 1.06 W/(m K) along a, 1.74 along b and 0.88 along c.", "The heat capacity is 2.55 MJ/(m³ K). In displacements as large as classical thermal motion's, the cubic forces are 30% of the harmonic ones. The strongest bonds set that figure, which says little of a loosely held atom. Over all the modes, most of which carry little heat, the phonons' widths are on average 12.3% of their frequencies, and would be 6.8% without four-phonon scattering. Four-phonon collisions make 16% of the scattering of those that carry the heat.", "Half of the heat is carried by phonons below 67 cm⁻¹, and nine tenths below 148, in a spectrum that reaches 432. Half is carried by free paths of over 5.5 nm, in modes that hold 0.68% of the heat capacity. Half is carried by phonons that are faster than 3.4 km/s, and half by those that live longer than 1.4 ps. These medians follow whichever modes still carry the heat, so more scattering can raise them. Those figures are of the mean over directions. In the worst one, half of the heat is carried by modes that hold 0.36% of the heat capacity, and the carriers' velocities have a median component that way of 2.4 km/s, and their lifetimes a median of 1.4 ps. In the best, those are 0.59%, 2.7 km/s and 1.1 ps.", "By frequency, in steps of 50 cm⁻¹ from zero, the shares of the heat are 31, 43, 16, 3, 2 and 2%, with 3% above 300. By branch, counted from the lowest at each wavevector, the first 6 carry 22, 31, 22, 4, 5 and 2%, and the other 42 together 15%.", "These are the 8 modes with the largest shares of the heat on this mesh of 495 wavevectors, each with its number of equivalent wavevectors, its frequency, speed and lifetime, and their joint share: branch 3 at q = (0, 1/11, 0), ×2, 41 cm⁻¹, 6.5 km/s, 5.5 ps, 3.5%; branch 2 at q = (0, 1/11, 0), ×2, 26 cm⁻¹, 4.2 km/s, 12 ps, 3.2%; branch 2 at q = (1/9, 0, −1/5), ×2, 30 cm⁻¹, 3.8 km/s, 9.8 ps, 2.5%; branch 1 at q = (1/9, 0, 0), ×2, 26 cm⁻¹, 3.5 km/s, 12 ps, 2.5%; branch 3 at q = (1/9, 1/11, −1/5), ×4, 63 cm⁻¹, 6.0 km/s, 2.2 ps, 2.3%; branch 2 at q = (1/9, 0, 0), ×2, 29 cm⁻¹, 3.8 km/s, 8.9 ps, 2.2%; branch 3 at q = (1/9, 1/11, 0), ×4, 61 cm⁻¹, 5.9 km/s, 2.2 ps, 2.2%; branch 2 at q = (0, 1/11, 1/5), ×4, 37 cm⁻¹, 3.8 km/s, 4.5 ps, 1.8%. The modes nearest Γ also stand for the longer waves that the mesh misses, so their shares, and those of the lowest frequencies, depend on the mesh. The four-phonon rates are sampled at random, so the lifetime and share of a mode that is scattered mostly that way can be far off.", "It would be 14% higher without four-phonon scattering, the same with one isotope of each element, and the same by relaxation times. Tunnelling between modes gives 40% of it, or 0.49 W/(m K), which is left out of the shares of the heat above. Our own correction for the longest sound waves, which phono3py's mesh samples poorly, gives 9% of the conductivity. In grains of 100 nm, whose walls scatter every phonon, it is 1.15 W/(m K), or 93% as much. That includes 0.49 W/(m K) of tunnelling, which was calculated again with the walls' scattering added to the modes' widths. Of the heat in those grains, tunnelling aside, half is carried below 73 cm⁻¹ and nine tenths below 165, and the lowest three branches carry 72%. With tunnelling, the conductivity within such a grain is 0.98 W/(m K) along a, 1.64 along b and 0.83 along c. Tunnelling isn't calculated again for the mean values without four-phonon scattering and with one isotope of each element, but is held at 0.49 W/(m K).", "By the fitted force constants, the lowest optical mode at Γ is 87 cm⁻¹, moving the atoms mostly along b, with 81% of its kinetic energy on P (60% on P2 and 21% on P1) and 19% on Li (11% on Li2); and the lowest mode of the waves that double the cell, at q = (0, 0, 1/2), is 58 cm⁻¹, with 82% of its kinetic energy on P (46% on P2 and 35% on P1) and 18% on Li. A mode can be low because its atoms are heavy, so these shares needn't show which atom is held most loosely.", "At 600 K its phonons are strongly damped. Heat then also shifts their frequencies, which is left out, and can change the value by a third or more.", "A separate calculation of its harmonic spectrum, by frozen waves, found no imaginary mode at its own wavevectors."]}, "run_times": {"this_property": ["Drawing of randomly displaced supercells: 2 s on 4 vCPUs (AMD EPYC).", "r²SCAN single point, 90 runs: from 6 s (64 atoms, 8 k-points) to 17 s (80 atoms, 12 k-points) on 16 vCPUs (AMD EPYC), summing to 16 min.", "r²SCAN DFPT permittivity and Born charges with their ground state (16 atoms, 100 k-points, further k-points of its own for the field's response): 23 s on 16 vCPUs (AMD EPYC).", "phono3py and FourPhonon, phonon Boltzmann transport with three-phonon scattering and randomly sampled four-phonon processes, after a fit of force constants to given forces (16 atoms, 495 three-phonon q-points): 4.4 min on 16 vCPUs (Intel Xeon).", "Together these used 5.4 vCPU-hours."]}}